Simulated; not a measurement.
{"material": "amorphous SiO₂/largely crystalline HfO₂ with an oxide layer of 75% Th and 25% Mo", "family": "dipole layers between amorphous silica and largely crystalline hafnia", "design": {"dopant": "Mo", "codopant": "Th", "share": 75}, "added_cations_1e14_per_cm2": {"Mo": 1.81, "Th": 5.44}, "method": "Learned potentials made this structure. NEP89 quenched the two films, and PET-MAD relaxed them, and then, with every mass set to 25 u, melted the middle of the stack at 5000 K, held it at 3200 K for 4.5 ps, cooled it to 1400 K in 9 ps and then to 100 K, and relaxed it. r²SCAN at 500 eV (PAW, Γ point, dipole correction) then relaxed it for up to 12 steps, towards 0.12 eV/Å. Atoms tagged 0 stayed where the potentials put them, and those tagged 2 moved as one body. The undoped stacks' and crystalline oxides' values were calculated beforehand in the DFT code, with the same PAW files. A threshold shift is the vacuum step of a blank, which is the same stack with a layer of HfO₂, less this stack's.", "check_against_measurements": "This method missed its check: for six elements, differences between mean shifts were 0.32 V off, where 0.25 was allowed and predicting no change gives 0.44. That supports a large change's direction, and not its size. The other quantities are unchecked. No measured shift was compared for Mo. No measured shift was compared for Th.", "limits": "There is no silicon channel, gate metal or fixed charge, and the layer was put at the interface by hand. The potentials have no explicit long-range electrostatics. PET-MAD's energies favour large dipoles more than r²SCAN's do, so it probably exaggerates differences between layers. The slab's free faces can set its gap. The melt's height is fixed by an assumed volume for each oxide, which the added thickness mostly repeats.", "note": "This is one small glass. Its step scatters from glass to glass by 0.6 to 1.2 V, depending on the layer, so only the mean of many is a prediction. A state's shares are as the DFT code divides it among the atoms, and another division would give other shares.", "zero_of_the_shifts": "The blank only adds HfO₂ to HfO₂, which should shift nothing, yet its vacuum step lies 0.26 ± 0.05 V from that of the stack with no layer, for an unknown cause. So the zero of these shifts is unsure by about that much, and those from the blank were mostly more negative than the measured ones.", "threshold_shift_of_all_cells_V": {"mean": -0.302, "standard_error": 0.068, "cells": 125, "mean_from_the_stack_with_no_layer": -0.033}, "r2SCAN": {"vacuum_step_hafnia_less_silica_eV": -0.796, "slab_gap_eV": 2.252, "highest_filled_state_shares": {"O": 0.95, "Si": 0.0, "Hf": 0.05, "Th": 0.0, "Mo": 0.0}, "lowest_empty_state_shares": {"O": 0.38, "Si": 0.02, "Hf": 0.0, "Th": 0.02, "Mo": 0.58}, "threshold_shift_V": -1.59, "largest_force_left_eV_per_angstrom": 0.054, "dopants": {"Mo": {"effective_coordination_number": 3.95, "oxygen_bond_angstrom": 1.783, "share_of_its_oxygens_on_Si": 0.38, "share_of_its_oxygens_on_Hf": 0.12}, "Th": {"effective_coordination_number": 5.01, "oxygen_bond_angstrom": 2.292, "share_of_its_oxygens_on_Si": 0.56, "share_of_its_oxygens_on_Hf": 0.33}}, "Si_O_Si_bridges": 39, "oxygens_on_one_Si": 18, "O_O_bonds": 0}, "structure_from_the_learned_potentials": {"cell_angstrom": [10.5, 10.5, 30.0], "elements": "O Si Si Si O O O Si O O O Si Si O Si O Si Si Si O Si O O Si O O O Si Si O O O O O Si O O Si O O Si O O O O Si O O Si O O O O Si O Si O O O Si Si O O Si O O O O O O O O Hf O O Hf O O O O Hf O O Hf Hf O Hf O O O Hf O Hf O O O O O Hf O Hf O O O Hf O O Hf O O Hf Hf O O Hf O O O O Hf Hf O O O O Hf O Hf O O Hf O O O Hf O O O Hf O Hf O O Hf Th Th Mo O Th O O O Th O O O O O O O O O O Th O Mo Th O O O", "tags": "11100011111001000110111001011001110001011000001100101011000001110010000121212211121221122211111221212111221211112122221122111122221211222222112111111111111111111111111111", "positions_angstrom": [[4.36, 6.675, 12.512], [3.835, 5.817, 13.817], [6.769, 6.922, 9.097], [1.159, 3.825, 5.946], [6.919, 7.622, 5.961], [6.469, 1.469, 6.183], [8.191, 9.554, 14.25], [7.704, 0.307, 9.978], [1.974, 2.268, 11.773], [7.707, 7.089, 13.297], [1.388, 10.446, 10.671], [8.874, 3.632, 6.271], [10.361, 4.846, 8.446], [6.102, 8.226, 15.196], [3.841, 4.795, 5.749], [1.033, 4.197, 7.532], [7.846, 0.888, 6.86], [7.089, 8.502, 13.83], [4.544, 10.034, 9.973], [4.77, 3.497, 5.35], [0.768, 5.426, 13.88], [9.382, 0.323, 10.162], [8.183, 8.766, 17.023], [8.081, 8.376, 6.845], [1.217, 0.791, 8.182], [0.092, 5.522, 12.375], [1.856, 8.238, 7.363], [5.121, 9.354, 16.042], [0.352, 0.002, 9.418], [8.982, 2.022, 6.564], [10.392, 9.069, 8.815], [7.865, 5.862, 9.645], [3.913, 0.791, 10.786], [0.182, 4.157, 14.666], [2.26, 1.358, 7.08], [3.602, 4.779, 7.348], [3.718, 9.927, 8.573], [6.081, 3.649, 14.412], [2.317, 4.683, 5.157], [4.837, 4.557, 13.955], [2.504, 10.491, 14.641], [7.567, 8.204, 8.404], [1.594, 2.268, 5.931], [10.159, 4.002, 5.319], [4.715, 6.122, 5.428], [6.066, 3.047, 6.234], [5.798, 0.29, 16.117], [6.094, 2.212, 13.544], [0.318, 7.854, 7.839], [0.245, 6.421, 8.612], [6.132, 7.201, 10.605], [8.157, 9.908, 6.304], [5.16, 8.61, 17.493], [4.162, 3.597, 8.291], [7.458, 4.179, 13.616], [5.122, 7.866, 11.711], [7.372, 3.883, 5.709], [3.384, 2.216, 7.892], [7.768, 0.681, 8.446], [3.17, 9.232, 7.196], [5.41, 7.195, 6.438], [3.75, 4.007, 9.804], [6.185, 10.054, 9.917], [2.486, 0.733, 11.589], [5.585, 6.609, 7.953], [2.811, 0.039, 6.303], [5.953, 8.856, 12.695], [9.612, 7.793, 6.718], [8.996, 4.578, 7.594], [4.389, 8.449, 6.506], [5.712, 3.369, 7.805], [8.458, 1.74, 16.808], [4.198, 0.053, 24.414], [9.544, 1.795, 20.822], [5.671, 0.054, 23.029], [3.006, 0.176, 20.752], [2.906, 8.81, 24.786], [8.191, 7.052, 22.835], [2.376, 5.152, 13.284], [6.984, 8.77, 21.184], [0.454, 1.793, 19.395], [8.194, 3.553, 22.836], [10.075, 7.036, 19.366], [4.198, 3.554, 24.417], [6.783, 5.306, 23.321], [4.936, 6.847, 20.15], [0.404, 8.939, 19.359], [5.666, 7.054, 23.027], [0.099, 1.803, 24.837], [0.099, 8.805, 24.84], [5.876, 8.671, 19.475], [9.79, 3.579, 18.976], [8.341, 3.504, 20.68], [2.107, 7.017, 18.99], [0.814, 2.078, 17.166], [2.945, 0.054, 22.829], [5.346, 8.802, 24.842], [1.816, 3.425, 19.208], [9.45, 3.553, 24.418], [9.45, 8.922, 20.848], [1.532, 5.308, 23.315], [1.652, 1.801, 21.198], [0.574, 5.357, 17.403], [9.621, 5.19, 20.936], [1.536, 1.805, 23.314], [0.414, 7.057, 23.024], [7.087, 5.294, 21.117], [6.786, 1.804, 23.322], [7.113, 1.841, 21.228], [1.743, 0.132, 19.201], [5.957, 5.296, 19.263], [8.562, 7.022, 20.733], [5.67, 3.554, 23.03], [3.6, 9.484, 15.398], [1.535, 8.806, 23.313], [0.42, 0.055, 23.024], [0.097, 5.305, 24.84], [5.344, 5.305, 24.843], [7.304, 7.121, 19.035], [0.595, 5.236, 19.456], [9.448, 7.054, 24.417], [8.196, 0.048, 22.837], [4.398, 4.247, 19.594], [7.172, 3.616, 18.96], [2.022, 5.359, 21.095], [7.081, 7.098, 16.858], [2.943, 3.556, 22.833], [9.453, 0.051, 24.416], [8.157, 5.306, 24.791], [8.159, 1.806, 24.792], [8.253, 0.142, 20.656], [2.903, 5.31, 24.786], [7.378, 1.042, 11.404], [4.213, 1.676, 20.578], [6.784, 8.804, 23.32], [2.939, 7.063, 22.831], [0.418, 3.556, 23.025], [2.907, 1.807, 24.786], [4.195, 7.056, 24.415], [5.347, 1.804, 24.843], [3.083, 7.201, 20.704], [1.721, 8.764, 21.129], [8.157, 8.803, 24.793], [3.144, 3.353, 20.719], [9.477, 10.163, 16.12], [6.352, 1.812, 17.664], [7.791, 2.253, 12.728], [0.579, 8.713, 17.328], [9.439, 3.912, 16.548], [4.145, 9.118, 20.332], [3.58, 6.643, 15.129], [8.979, 1.697, 13.795], [8.362, 5.613, 11.83], [3.852, 1.88, 17.748], [8.304, 5.718, 16.296], [6.812, 10.487, 19.163], [8.582, 3.352, 11.557], [0.747, 6.759, 14.747], [6.249, 3.353, 15.958], [2.724, 0.027, 13.029], [1.015, 10.129, 15.039], [0.069, 4.24, 9.918], [9.696, 0.106, 18.928], [1.947, 4.243, 11.052], [2.827, 4.123, 16.39], [2.56, 2.481, 16.737], [1.925, 7.057, 16.623], [4.083, 8.722, 10.837], [2.834, 1.54, 15.178], [5.649, 5.86, 17.425]]}, "structure_after_r2SCAN": {"cell_angstrom": [10.5, 10.5, 30.0], "elements": "O Si Si Si O O O Si O O O Si Si O Si O Si Si Si O Si O O Si O O O Si Si O O O O O Si O O Si O O Si O O O O Si O O Si O O O O Si O Si O O O Si Si O O Si O O O O O O O O Hf O O Hf O O O O Hf O O Hf Hf O Hf O O O Hf O Hf O O O O O Hf O Hf O O O Hf O O Hf O O Hf Hf O O Hf O O O O Hf Hf O O O O Hf O Hf O O Hf O O O Hf O O O Hf O Hf O O Hf Th Th Mo O Th O O O Th O O O O O O O O O O Th O Mo Th O O O", "tags": "11100011111001000110111001011001110001011000001100101011000001110010000121212211121221122211111221212111221211112122221122111122221211222222112111111111111111111111111111", "positions_angstrom": [[4.363, 6.72, 12.439], [3.838, 5.913, 13.773], [6.775, 6.915, 9.075], [1.159, 3.825, 5.946], [6.919, 7.622, 5.961], [6.469, 1.469, 6.183], [8.22, 9.71, 14.046], [7.712, 0.314, 9.982], [1.984, 2.316, 11.667], [7.752, 7.204, 13.17], [1.413, 10.459, 10.637], [8.874, 3.632, 6.271], [10.361, 4.846, 8.446], [6.13, 8.383, 15.03], [3.841, 4.795, 5.749], [1.033, 4.197, 7.532], [7.846, 0.888, 6.86], [7.136, 8.624, 13.677], [4.564, 10.05, 9.95], [4.77, 3.497, 5.35], [0.781, 5.506, 13.769], [9.393, 0.326, 10.148], [8.169, 8.978, 16.849], [8.081, 8.376, 6.845], [1.217, 0.791, 8.182], [0.155, 5.584, 12.242], [1.856, 8.238, 7.363], [5.159, 9.522, 15.866], [0.358, 0.003, 9.412], [8.982, 2.022, 6.564], [10.392, 9.069, 8.815], [7.874, 5.848, 9.571], [3.945, 0.84, 10.708], [0.154, 4.249, 14.524], [2.26, 1.358, 7.08], [3.602, 4.779, 7.348], [3.718, 9.927, 8.573], [6.118, 3.778, 14.319], [2.317, 4.683, 5.157], [4.85, 4.663, 13.905], [2.516, 10.609, 14.512], [7.567, 8.204, 8.404], [1.594, 2.268, 5.931], [10.159, 4.002, 5.319], [4.715, 6.122, 5.428], [6.066, 3.047, 6.234], [5.829, 0.462, 15.916], [6.094, 2.341, 13.469], [0.318, 7.854, 7.839], [0.245, 6.421, 8.612], [6.142, 7.189, 10.57], [8.157, 9.908, 6.304], [5.179, 8.798, 17.318], [4.162, 3.597, 8.291], [7.479, 4.291, 13.511], [5.14, 7.898, 11.651], [7.372, 3.883, 5.709], [3.384, 2.216, 7.892], [7.768, 0.681, 8.446], [3.17, 9.232, 7.196], [5.41, 7.195, 6.438], [3.82, 4.023, 9.802], [6.197, 10.056, 9.893], [2.516, 0.796, 11.504], [5.585, 6.609, 7.953], [2.811, 0.039, 6.303], [5.974, 8.942, 12.559], [9.612, 7.793, 6.718], [8.996, 4.578, 7.594], [4.389, 8.449, 6.506], [5.712, 3.369, 7.805], [8.432, 1.892, 16.719], [4.173, 0.263, 24.194], [9.518, 2.006, 20.628], [5.645, 0.264, 22.809], [2.982, 0.386, 20.528], [2.88, 9.021, 24.566], [8.165, 7.262, 22.615], [2.397, 5.208, 13.246], [6.961, 8.977, 20.979], [0.418, 1.984, 19.191], [8.168, 3.763, 22.616], [10.055, 7.236, 19.178], [4.173, 3.764, 24.197], [6.757, 5.516, 23.101], [4.917, 7.056, 19.94], [0.369, 9.144, 19.185], [5.64, 7.265, 22.807], [0.074, 2.013, 24.617], [0.073, 9.015, 24.62], [5.852, 8.858, 19.284], [9.771, 3.773, 18.785], [8.314, 3.708, 20.471], [2.091, 7.213, 18.778], [0.751, 2.219, 16.954], [2.92, 0.264, 22.609], [5.321, 9.012, 24.622], [1.808, 3.601, 18.95], [9.425, 3.763, 24.198], [9.426, 9.116, 20.665], [1.506, 5.518, 23.095], [1.622, 2.007, 20.976], [0.536, 5.544, 17.209], [9.601, 5.387, 20.732], [1.51, 2.015, 23.094], [0.389, 7.267, 22.804], [7.061, 5.498, 20.906], [6.76, 2.014, 23.102], [7.079, 2.048, 21.001], [1.722, 0.33, 18.983], [5.934, 5.494, 19.053], [8.54, 7.214, 20.53], [5.645, 3.765, 22.81], [3.622, 9.63, 15.27], [1.509, 9.016, 23.093], [0.394, 0.265, 22.804], [0.071, 5.515, 24.62], [5.318, 5.515, 24.623], [7.296, 7.312, 18.842], [0.57, 5.442, 19.248], [9.423, 7.264, 24.197], [8.171, 0.258, 22.617], [4.349, 4.492, 19.393], [7.154, 3.822, 18.748], [1.99, 5.558, 20.874], [7.124, 7.281, 16.684], [2.918, 3.766, 22.613], [9.428, 0.262, 24.196], [8.131, 5.516, 24.571], [8.134, 2.016, 24.572], [8.233, 0.343, 20.451], [2.878, 5.52, 24.566], [7.395, 1.025, 11.409], [4.174, 1.888, 20.306], [6.758, 9.014, 23.1], [2.913, 7.273, 22.611], [0.392, 3.766, 22.805], [2.881, 2.017, 24.566], [4.17, 7.266, 24.195], [5.321, 2.014, 24.623], [3.064, 7.41, 20.486], [1.699, 8.97, 20.917], [8.131, 9.013, 24.573], [3.106, 3.56, 20.488], [9.468, 10.379, 15.964], [6.301, 1.962, 17.533], [7.79, 2.315, 12.666], [0.505, 8.925, 17.165], [9.364, 4.053, 16.412], [4.107, 9.323, 20.092], [3.583, 6.804, 15.032], [8.987, 1.844, 13.77], [8.409, 5.651, 11.758], [3.83, 2.068, 17.516], [8.348, 5.938, 16.09], [6.793, 10.671, 18.971], [8.518, 3.394, 11.444], [0.734, 6.881, 14.552], [6.368, 3.538, 15.856], [2.789, 0.079, 12.917], [1.034, 10.207, 14.878], [0.058, 4.232, 9.903], [9.668, 0.305, 18.762], [1.98, 4.322, 11.013], [2.766, 4.279, 16.14], [2.503, 2.652, 16.538], [1.837, 7.281, 16.44], [4.082, 8.728, 10.776], [2.788, 1.682, 14.996], [5.683, 6.039, 17.212]]}, "run_times": ["melt and quench of 2 cells with the learned potential PET-MAD, 64 runs (170 atoms): 2,316 to 6,025 s each on 4 vCPUs (AMD EPYC, Intel Xeon).", "r²SCAN relaxation, 127 runs (170 atoms): 137 to 1,621 s each on 16 vCPUs (AMD EPYC, Intel Xeon).", "HSE06 single point, 4 runs (170 atoms): 528 to 2,302 s each on 16 vCPUs (AMD EPYC, Intel Xeon)."]}